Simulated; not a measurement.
{"formula": "HfPd3Zn2", "space_group": "P-3m1", "property": "orbital make-up of the electronic states", "method": {"name": "r²SCAN, with Löwdin's projections of the states", "program": "our DFT code", "known_error": "In our tests on 61 crystals, our DFT code and VASP agreed within 0.05 eV on a centre and 1 point on a share nine times in ten, but another choice of orbitals often changes a share by 10 to 60% of itself, and typically moves a centre by 0.1 eV, or by 0.3 for an early metal's d and 0.7 for a metal's p."}, "notes": ["Our DFT code projects the states on free atoms' orbitals, made orthogonal by Löwdin's method, and our own script averages over energy, so counts and shares are approximate.", "A shell's centre is the mean energy of the middle 80% of its filled states, over all its element's atoms, and its marks are the means around their 10% and 90% points. Its count includes its share of the bonds, so a formally empty shell has one too.", "In our tests against measurement (in arXiv:1505.05245 and arXiv:2007.11150), r²SCAN put the d states of Zn and Cd 1.6 to 3.2 eV too high.", "Energies are from the Fermi level, and states are counted down to −12 eV, or −17 for Hf 5d and Zn 3d. A shell may have gaps between its marks, so its centre is a mean and needn't be a level. Weight in a distant band can pull a mark far out, and the centre too.", "Densities of states are of both spins, and are converged to about 5%, except beside narrow peaks and in dips. Those at the Fermi level are averaged over about 0.1 eV, so beside a steep edge they take in its tail.", "These states are calculated without spin–orbit coupling, which would split Hf 5d."], "caution": "Some of these results are doubtful; see the notes after them.", "values": {"filled_shells": {"Hf 5d": {"electrons_per_atom": 3.0, "centre_eV": -3.2, "lower_mark_eV": -6.1, "upper_mark_eV": -0.4}, "Pd 4d": {"electrons_per_atom": 9.4, "centre_eV": -3.66, "lower_mark_eV": -5.3, "upper_mark_eV": -2.2}, "Zn 3d": {"electrons_per_atom": 10.0, "centre_eV": -7.43, "lower_mark_eV": -7.7, "upper_mark_eV": -6.7}}, "states_at_the_fermi_level_per_eV_per_atom": 0.46, "mean_states_per_eV_per_atom_in_ranges_from_the_fermi_level": {"−1.5 to 0 eV": 0.37, "−0.3 to 0 eV": 0.45, "0 to 0.3 eV": 0.46, "0 to 1.5 eV": 0.42}, "shares_at_the_fermi_level_percent": {"Hf 5d": 35, "Pd 4d": 25, "Zn 3d": 1, "the rest": 40}, "states_at_the_fermi_level_per_eV_per_atom_of_its_element": {"Hf 5d": 0.94, "Pd 4d": 0.23, "Zn 3d": 0.007}}, "structure": {"cell": {"a": 4.425, "c": 10.865}, "sites": [["Hf", "2d", "1/3", "2/3", 0.1734], ["Pd", "2c", 0, 0, 0.2648], ["Pd", "2d", "1/3", "2/3", 0.4217], ["Pd", "2d", "1/3", "2/3", 0.9181], ["Zn", "1a", 0, 0, 0], ["Zn", "1b", 0, 0, 0.5], ["Zn", "2d", "1/3", "2/3", 0.6648]], "relaxed_in": "r²SCAN", "starting_structure": "a calculated one from the Alexandria database"}, "ground_state": {"method": "r²SCAN", "program": "our DFT code", "energy_above_hull_meV_per_atom": 31, "magnetic_order": "none"}, "notes_on_the_results": {"notes": ["Within 1.5 eV of the Fermi level the density of states, per eV and atom and averaged over about 0.1 eV, is highest (0.67) at −0.55 eV. Within 1.5 eV of the Fermi level it is lowest (0.19) at −1.35 eV.", "The rest of the states lies in shells that aren't named, such as most elements' outer s, or in no orbital, as between the atoms. At the Fermi level it is so large that the named shells are a poor description. Most metals' empty p shells aren't projected on, so their neighbours' counts and shares take in part of that weight."]}, "run_times": {"this_property": ["Our DFT code, r²SCAN single point with density of states (12 atoms, 324 k-points, 1,734-point k-mesh for the density of states): 75 s on 16 vCPUs (Intel Xeon)."]}}